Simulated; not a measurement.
{"formula": "AgSeBr4", "space_group": "C2/c", "property": "Bader charges", "method": {"name": "r²SCAN+rVV10, with Bader's analysis of the density", "program": "our DFT code", "known_error": "In our tests on over 100 crystals, our DFT code's and VASP's mean charges of an element differed by 0.01 e in the median, and by about 0.3 e at most, in perchlorates, where our DFT code's match a calculation with all the electrons."}, "notes": ["Sites are numbered by element in the order of the structure's list, and are given only where an element's atoms differ by 0.05 e or more.", "A Bader charge is not an oxidation state: in a salt it's usually smaller, and in an alloy it also counts how the atoms share the space.", "Our own script averages the atoms' charges, and gives any maximum of the density on a bond between two like atoms of a non-metal or metalloid to those atoms.", "Electrons between the atoms, as in an electride, count as an atom's unless the density has a maximum there.", "The remaining notes are on the crystal's structure and ground state.", "Without a U, r²SCAN+rVV10 can turn an insulating oxide or halide with moments into a metal.", "r²SCAN+rVV10 can give a metal moments that are too large, or that the real one lacks, and can choose the wrong order."], "caution": "The crystal's structure or ground state is in some doubt; see the notes after the results.", "structure": {"cell": {"a": 7.818, "b": 14.643, "c": 7.032, "beta": 121.44}, "sites": [["Ag", "4e", 0, 0.183, 0.25], ["Se", "4e", 0, 0.6733, 0.25], ["Br", "8f", 0.2121, 0.1892, 0.7137], ["Br", "8f", 0.2238, 0.4434, 0.7445]], "relaxed_in": "r²SCAN+rVV10", "starting_structure": "a calculated one from the Alexandria database"}, "values": {"mean_charges_e": {"Ag": 0.57, "Se": 0.62, "Br": -0.3}, "charges_of_unlike_sites_e": {"Br1": -0.34, "Br2": -0.25}, "mean_basin_volumes_Å3": {"Ag": 19.3, "Se": 20.2, "Br": 33.0}}, "ground_state": {"method": "r²SCAN+rVV10", "program": "our DFT code", "energy_above_hull_meV_per_atom": 54, "magnetic_order": "antiferromagnetic", "kind_of_order_is_decided_in_this_method": false}, "notes_on_the_results": {"notes": ["The remaining notes are on the crystal's structure and ground state.", "The magnetic order is undecided, since the lowest states are too close to rank with confidence."]}, "run_times": {"this_property": ["Our DFT code, r²SCAN+rVV10 single point with Bader charges (24 atoms, 168 k-points, spin-polarised): 2.9 min on 16 vCPUs (Intel Xeon)."]}}